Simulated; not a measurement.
{"material": "amorphous Zn₀.₈Ta₀.₂O₁.₃ on InSb", "family": "amorphous insulators on silicon, germanium and other cubic channels", "design": {"channel": "InSb", "host": "Zn", "guest": "Ta", "share": 0.2, "nitrogen": 0}, "what": "one cell of amorphous Zn₀.₈Ta₀.₂O₁.₃", "formula": "Ta10Zn40O65", "method": "Quenched from the melt with the learned potential PET-MAD, which also gave the vibrations, and relaxed with its cell in r²SCAN (our DFT code). The gap with vibrations is from one snapshot, so its difference from the gap at rest is noisy. A gap is at Γ. It passes over one filled level for every 20 anions, and up to as many empty ones that are spread over fewer than ten atoms. The optical permittivity is from r²SCAN in VASP.", "check_against_measurements": {"summary": "This method failed its check, against internal photoemission from one group on 12 channels and photoemission from seven groups on silicon. Between channels, a change in the insulator's conduction edge over the channel's valence edge was 0.68 eV off (root mean square), where 0.5 was allowed and predicting no change gives 0.70. A change of insulator was 0.69 eV off for electrons, against 0.64, and 0.87 for holes, against 0.92. Without silica, both were about twice as far off as predicting no change. Against internal photoemission, the conduction edges of insulators other than silica lay 0.5 eV too low on silicon, on average, and 0.5 eV too high on germanium. Barriers for holes were 0.7 eV too high on average, and Al₂O₃'s and HfO₂'s on silicon 0.9 to 2.3 eV too high. Nine of the alloy channels weren't compared, SiGe among them. The channel's gap, which the barrier for electrons subtracts, is unchecked, as are the density, the permittivity and the bonds.", "properties": {}}, "caveats": ["By our own rule, a cell is partly crystallised if its cations' strongest Bragg peak is over half a perfect crystal's. Glassy ones have 0.15 to 0.4 of it, and some lie between.", "The hybrid's gaps of these glasses can miss those of real films by about 2 eV either way. Silica's is 9.9 eV against a measured 8.9 (Afanas'ev and Stesmans, 2000)."], "quench_ps": 15.6, "partly_crystallised": false, "density_g_cm3": 6.15, "optical_permittivity_zz": 3.894, "gap_ev": {"r2scan": 2.46, "hse06": 3.68, "dielectric_dependent_pbe0": 4.481, "dielectric_dependent_pbe0_with_vibrations": 4.283}, "cations": {"Ta": {"anions_around": 5.4, "median_bond_angstrom": 1.952}, "Zn": {"anions_around": 4.075, "median_bond_angstrom": 1.977}}, "largest_force_left_ev_angstrom": 0.032, "structure_from_learned_potential": {"lattice_angstrom": [[11.383, 0.0, 0.0], [0.0, 11.383, 0.0], [0.0, 0.0, 11.383]], "sites_fractional": [["O", 0.4949, 0.0993, 0.2085], ["O", 0.8768, 0.3021, 0.9556], ["O", 0.1428, 0.8624, 0.9439], ["O", 0.5803, 0.7287, 0.5323], ["Zn", 0.8255, 0.6093, 0.8795], ["O", 0.2591, 0.3388, 0.5193], ["O", 0.035, 0.0305, 0.8178], ["Zn", 0.7062, 0.0846, 0.5424], ["Zn", 0.6502, 0.1179, 0.2828], ["Zn", 0.6569, 0.5993, 0.6301], ["O", 0.0565, 0.6705, 0.1436], ["Ta", 0.3502, 0.1701, 0.8445], ["Zn", 0.5504, 0.8929, 0.4497], ["Zn", 0.7691, 0.2796, 0.0756], ["Zn", 0.1661, 0.6206, 0.7773], ["O", 0.4707, 0.3587, 0.6221], ["Ta", 0.4178, 0.2592, 0.496], ["Zn", 0.124, 0.029, 0.9625], ["Zn", 0.0611, 0.8796, 0.3906], ["Zn", 0.3356, 0.1053, 0.28], ["O", 0.2911, 0.6836, 0.1847], ["O", 0.5132, 0.5823, 0.7223], ["O", 0.728, 0.1237, 0.1198], ["O", 0.2749, 0.2214, 0.7089], ["Zn", 0.2078, 0.3659, 0.1835], ["Zn", 0.8285, 0.6494, 0.4089], ["O", 0.814, 0.6367, 0.5841], ["O", 0.8673, 0.8797, 0.0054], ["O", 0.0938, 0.9326, 0.5794], ["O", 0.9184, 0.7957, 0.4241], ["O", 0.0791, 0.1671, 0.6003], ["Ta", 0.7387, 0.3832, 0.4499], ["O", 0.2316, 0.6034, 0.9367], ["Zn", 0.5571, 0.413, 0.9349], ["Zn", 0.493, 0.3779, 0.2044], ["O", 0.8998, 0.8821, 0.7192], ["Zn", 0.2769, 0.433, 0.9538], ["Zn", 0.9846, 0.8444, 0.8698], ["O", 0.0384, 0.4141, 0.5611], ["O", 0.2169, 0.1721, 0.9429], ["O", 0.703, 0.2741, 0.3363], ["O", 0.327, 0.0044, 0.786], ["O", 0.4971, 0.8339, 0.794], ["O", 0.3259, 0.9468, 0.2046], ["Zn", 0.054, 0.2619, 0.9615], ["Zn", 0.193, 0.0616, 0.5162], ["O", 0.5297, 0.575, 0.9908], ["Zn", 0.3954, 0.458, 0.7296], ["O", 0.7677, 0.3292, 0.6031], ["O", 0.4077, 0.3358, 0.8772], ["Zn", 0.5376, 0.6828, 0.8624], ["Zn", 0.1781, 0.7752, 0.5747], ["Zn", 0.2847, 0.8443, 0.8397], ["Zn", 0.5628, 0.1725, 0.0665], ["O", 0.3534, 0.4177, 0.1119], ["Zn", 0.7097, 0.8065, 0.9957], ["O", 0.645, 0.9693, 0.658], ["O", 0.8575, 0.4812, 0.7727], ["O", 0.6719, 0.9893, 0.3905], ["O", 0.1196, 0.4001, 0.0341], ["Ta", 0.4799, 0.9669, 0.7048], ["Zn", 0.9333, 0.7716, 0.5962], ["O", 0.7079, 0.7299, 0.8364], ["Ta", 0.5425, 0.6447, 0.3817], ["O", 0.0185, 0.118, 0.0749], ["O", 0.5938, 0.8798, 0.0887], ["O", 0.8565, 0.1579, 0.7323], ["O", 0.3381, 0.1165, 0.4552], ["O", 0.283, 0.7383, 0.7035], ["O", 0.226, 0.4555, 0.7382], ["O", 0.8662, 0.0354, 0.5322], ["Zn", 0.4244, 0.6986, 0.6171], ["O", 0.6239, 0.498, 0.4679], ["Zn", 0.5957, 0.2644, 0.6892], ["Zn", 0.1494, 0.6351, 0.2788], ["Zn", 0.6546, 0.6035, 0.1459], ["Zn", 0.0692, 0.5579, 0.0056], ["O", 0.503, 0.133, 0.7554], ["O", 0.4216, 0.9151, 0.5618], ["Ta", 0.0519, 0.1276, 0.2455], ["Zn", 0.3152, 0.8089, 0.3026], ["O", 0.0292, 0.3125, 0.785], ["Ta", 0.8389, 0.3141, 0.7918], ["O", 0.4354, 0.3335, 0.3547], ["Ta", 0.446, 0.9482, 0.0856], ["O", 0.3945, 0.5968, 0.4627], ["O", 0.0604, 0.665, 0.6472], ["O", 0.2052, 0.1997, 0.2205], ["Ta", 0.9747, 0.0463, 0.6662], ["Zn", 0.8347, 0.9433, 0.3863], ["O", 0.7776, 0.645, 0.0496], ["Zn", 0.2888, 0.4774, 0.4267], ["O", 0.4476, 0.0819, 0.9801], ["O", 0.522, 0.5485, 0.2371], ["Zn", 0.2087, 0.7463, 0.0497], ["O", 0.9263, 0.0025, 0.2551], ["O", 0.1313, 0.0267, 0.3552], ["Zn", 0.8584, 0.0197, 0.0962], ["O", 0.3703, 0.8386, 0.9931], ["Zn", 0.0218, 0.3978, 0.3913], ["O", 0.5706, 0.1851, 0.5242], ["O", 0.9813, 0.2549, 0.3116], ["O", 0.1589, 0.4696, 0.3174], ["Zn", 0.9459, 0.536, 0.6366], ["Zn", 0.7343, 0.8532, 0.7299], ["Ta", 0.142, 0.3253, 0.6595], ["O", 0.982, 0.6682, 0.9062], ["O", 0.1844, 0.7597, 0.4004], ["O", 0.6737, 0.326, 0.83], ["Zn", 0.9219, 0.7354, 0.0813], ["O", 0.6077, 0.337, 0.0827], ["O", 0.4807, 0.7894, 0.3281], ["O", 0.697, 0.6731, 0.3114], ["O", 0.8643, 0.4747, 0.3922], ["Zn", 0.3986, 0.5865, 0.1036]]}, "structure_after_r2scan": {"lattice_angstrom": [[11.395, 0.006, 0.501], [0.006, 11.269, -0.115], [0.501, -0.115, 11.513]], "sites_fractional": [["O", 0.4834, 0.0905, 0.1996], ["O", 0.864, 0.2967, 0.9778], ["O", 0.1389, 0.8622, 0.9493], ["O", 0.5737, 0.7276, 0.5292], ["Zn", 0.8273, 0.6098, 0.8838], ["O", 0.2624, 0.3397, 0.5223], ["O", 0.0348, 0.0344, 0.8261], ["Zn", 0.7429, 0.0933, 0.5604], ["Zn", 0.6229, 0.0977, 0.2883], ["Zn", 0.6498, 0.5987, 0.6209], ["O", 0.0536, 0.6733, 0.1468], ["Ta", 0.3523, 0.1734, 0.8453], ["Zn", 0.5648, 0.8881, 0.4504], ["Zn", 0.7604, 0.2931, 0.1178], ["Zn", 0.15, 0.6213, 0.7777], ["O", 0.4761, 0.3304, 0.6011], ["Ta", 0.4202, 0.2717, 0.4597], ["Zn", 0.12, 0.0296, 0.9668], ["Zn", 0.0673, 0.8827, 0.4059], ["Zn", 0.3178, 0.1072, 0.2643], ["O", 0.2915, 0.6862, 0.1792], ["O", 0.5084, 0.5693, 0.7158], ["O", 0.7238, 0.1249, 0.1394], ["O", 0.27, 0.2228, 0.7245], ["Zn", 0.2003, 0.3763, 0.1858], ["Zn", 0.8286, 0.6443, 0.4255], ["O", 0.8071, 0.6458, 0.6016], ["O", 0.8623, 0.8746, 0.0201], ["O", 0.1108, 0.9301, 0.5827], ["O", 0.9245, 0.7888, 0.4306], ["O", 0.0941, 0.1625, 0.6076], ["Ta", 0.7191, 0.3721, 0.418], ["O", 0.2264, 0.6081, 0.9289], ["Zn", 0.5583, 0.4084, 0.9287], ["Zn", 0.482, 0.3849, 0.1887], ["O", 0.9077, 0.8796, 0.7333], ["Zn", 0.2833, 0.4492, 0.9574], ["Zn", 0.9848, 0.8416, 0.8788], ["O", 0.0325, 0.3986, 0.577], ["O", 0.2219, 0.1679, 0.9563], ["O", 0.7403, 0.395, 0.2518], ["O", 0.3374, 0.0034, 0.792], ["O", 0.4968, 0.8182, 0.7671], ["O", 0.3104, 0.9437, 0.1937], ["Zn", 0.0572, 0.2636, 0.9746], ["Zn", 0.2062, 0.0618, 0.5102], ["O", 0.5253, 0.5706, 0.9735], ["Zn", 0.3962, 0.4401, 0.7157], ["O", 0.7311, 0.2649, 0.5477], ["O", 0.4067, 0.3412, 0.8689], ["Zn", 0.5345, 0.6809, 0.8549], ["Zn", 0.1823, 0.7627, 0.5699], ["Zn", 0.2827, 0.8428, 0.8366], ["Zn", 0.5737, 0.1603, 0.062], ["O", 0.3461, 0.4315, 0.1084], ["Zn", 0.7055, 0.7882, 0.0162], ["O", 0.663, 0.9743, 0.6675], ["O", 0.857, 0.4721, 0.7791], ["O", 0.6827, 0.0022, 0.4089], ["O", 0.1163, 0.4047, 0.0422], ["Ta", 0.4912, 0.9693, 0.7019], ["Zn", 0.9355, 0.7716, 0.6015], ["O", 0.7077, 0.7311, 0.8513], ["Ta", 0.5351, 0.6444, 0.3792], ["O", 0.0132, 0.1239, 0.0862], ["O", 0.5815, 0.8778, 0.0893], ["O", 0.8654, 0.1658, 0.7282], ["O", 0.3494, 0.1233, 0.4346], ["O", 0.273, 0.7396, 0.7007], ["O", 0.226, 0.4603, 0.7298], ["O", 0.8924, 0.0153, 0.5407], ["Zn", 0.4232, 0.6924, 0.6294], ["O", 0.6168, 0.4913, 0.4677], ["Zn", 0.6062, 0.2706, 0.6826], ["Zn", 0.1428, 0.6388, 0.2764], ["Zn", 0.708, 0.5567, 0.1881], ["Zn", 0.0653, 0.5601, 0.007], ["O", 0.5077, 0.1396, 0.7419], ["O", 0.4383, 0.9468, 0.559], ["Ta", 0.0397, 0.1284, 0.2558], ["Zn", 0.3212, 0.8097, 0.2955], ["O", 0.0346, 0.3107, 0.8049], ["Ta", 0.8489, 0.3093, 0.8199], ["O", 0.3913, 0.3656, 0.3333], ["Ta", 0.439, 0.9479, 0.0737], ["O", 0.3898, 0.5951, 0.4664], ["O", 0.0561, 0.6574, 0.6396], ["O", 0.1902, 0.2084, 0.2245], ["Ta", 0.9873, 0.0412, 0.6751], ["Zn", 0.8395, 0.934, 0.3953], ["O", 0.783, 0.6361, 0.0601], ["Zn", 0.275, 0.4834, 0.4223], ["O", 0.4588, 0.0812, 0.97], ["O", 0.5303, 0.5545, 0.2336], ["Zn", 0.2128, 0.7455, 0.0471], ["O", 0.928, 0.9939, 0.2581], ["O", 0.1256, 0.0347, 0.3604], ["Zn", 0.8569, 0.0214, 0.1073], ["O", 0.3723, 0.8347, 0.9798], ["Zn", 0.0121, 0.3889, 0.4105], ["O", 0.583, 0.2479, 0.3864], ["O", 0.9539, 0.2487, 0.3313], ["O", 0.1426, 0.475, 0.3286], ["Zn", 0.935, 0.5322, 0.633], ["Zn", 0.7388, 0.8537, 0.7444], ["Ta", 0.1455, 0.3258, 0.666], ["O", 0.9887, 0.6605, 0.8971], ["O", 0.1877, 0.7586, 0.3988], ["O", 0.6788, 0.3201, 0.8211], ["Zn", 0.9198, 0.7383, 0.0958], ["O", 0.5962, 0.3276, 0.0702], ["O", 0.4822, 0.7935, 0.333], ["O", 0.7058, 0.6667, 0.3271], ["O", 0.8567, 0.4677, 0.4365], ["Zn", 0.4166, 0.5964, 0.1051]]}, "run_times": ["r²SCAN and HSE06 on the channel's crystal in our DFT code (8 atoms): 59 s on 16 vCPUs (AMD EPYC).", "melt, quench and vibrations of the glass with PET-MAD, 6 runs (115 atoms): 2,824 to 3,117 s each on 4 vCPUs (AMD EPYC).", "r²SCAN relaxation of the glass in our DFT code, 6 runs (115 atoms): 147 to 1,244 s each on 16 vCPUs (AMD EPYC, Intel Xeon).", "levels of the glass in our DFT code, once with HSE06 and twice with dielectric-dependent PBE0, 6 runs (115 atoms): 307 to 850 s each on 16 vCPUs (AMD EPYC, Intel Xeon).", "melt and quench of the insulator on the channel with PET-MAD, 10 runs (307 atoms): 701 to 1,965 s each on 16 vCPUs (AMD EPYC, Intel Xeon).", "r²SCAN relaxation of the stack in our DFT code, 10 runs (307 atoms): 619 to 1,756 s each on 16 vCPUs (AMD EPYC, Intel Xeon)."]}